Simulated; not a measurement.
{"formula": "Fe11Si5", "space_group": "Pm-3m", "property": "Raman spectrum", "method": {"name": "harmonic modes at Γ, from force constants by displacements in r²SCAN", "program": "The DFT code, with our own scripts for the modes and their symmetries", "known_error": "In our tests on 8 metals, half of 23 measured Raman lines were met within 2.1%, but three were 13 to 15% off; none of those crystals had an imaginary mode at Γ."}, "notes": ["The lines' areas aren't calculated.", "Scattering by magnons is left out.", "The k-points can move a metal's low modes far: in our tests a denser mesh raised one by half in one metal, and made a large imaginary one real in another.", "The remaining notes are on the crystal's structure and ground state.", "r²SCAN puts the magnetic metals Cr, Fe and Co too low in energy beside many of their compounds, so one that has been made can seem unstable, most of all where that element is among its competing phases.", "r²SCAN can give a metal moments that are too large, or that the real one lacks, and can choose the wrong order."], "caution": "Some of these results are doubtful; see the notes after them.", "structure": {"cell": {"a": 5.536}, "sites": [["Fe", "3c", 0, 0.5, 0.5], ["Fe", "8g", 0.2471, 0.2471, 0.2471], ["Si", "1a", 0, 0, 0], ["Si", "1b", 0.5, 0.5, 0.5], ["Si", "3d", 0.5, 0, 0]], "relaxed_in": "r²SCAN", "starting_structure": "a calculated one from the Materials Project"}, "values": {"lines_allowed_by_symmetry": 4, "strongest_line_cm-1": null, "strongest_line_percent_of_area": null, "strongest_line_efficiency_1e-9_per_cm_per_sr": null, "total_efficiency_1e-9_per_cm_per_sr": null, "lines": null, "optical_modes_by_where_symmetry_allows_them": {"Raman": "A1g + Eg + 2T2g", "infrared": "7T1u", "neither Raman nor infrared": "A2u + Eu + T1g + 3T2u"}}, "ground_state": {"method": "r²SCAN", "program": "dft", "energy_above_hull_meV_per_atom": 64, "magnetic_order": "ferromagnetic", "kind_of_order_is_decided_in_this_method": false}, "notes_on_the_results": {"notes": ["In r²SCAN the crystal has no gap, so any laser would be in resonance.", "An imaginary frequency means that in r²SCAN the crystal would distort along that vibration. Moving the atoms along the vibration at 220i cm⁻¹ would lower the space group to P4mm, R3m or Amm2, or further, depending on how its components are combined.", "An imaginary mode, T1u at 220i cm⁻¹, isn't Raman-active, and so isn't among the lines.", "Its harmonic spectrum, by frozen waves, has a mode of 299i cm⁻¹ at Γ, so the crystal may distort at 0 K, and all of this is for the undistorted structure. r²SCAN can invent an imaginary mode in a magnetic metal: in our test it gave a stable ferromagnet (hcp Co) a large one, in two programs. In those waves only one wavevector has an imaginary mode, as in that test, so it may well be invented, and no frequency here counts as a value.", "The remaining notes are on the crystal's structure and ground state.", "The magnetic order is undecided, since the lowest states are too close to rank with confidence."]}, "run_times": {"this_property": ["r²SCAN finite-difference Γ-point phonons with their ground state (16 atoms, 9×9×9 k-mesh, spin-polarised): 15 min on 16 vCPUs (AMD EPYC)."]}}